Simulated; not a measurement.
{"series": "Monolayers with Ga on the site of an anion beside a vacancy on the site of an anion in the same plane of atoms", "what_changes": "the host", "about": "These values are gathered from the members' own records, and the series may have further members that aren't given here. A pair of members is compared in the methods that have both. The methods disagree on it if two put it in opposite orders, each by more than any stated margin, and it's otherwise too close to tell if one is within that margin. Signs are counted likewise. A percentage is null where the mean size is within the margin. Agreement between methods doesn't show that they're right.", "quantities": [{"quantity": "the neutral defect's formation energy, with every element from its own phase, in eV", "methods_and_checks": ["Plane-wave DFT, of single defects or pairs in free-standing monolayers, in cells of 72 to 252 sites at Γ, with no spin–orbit coupling. Each charge's lowest shape and spin was searched for, and charged cells are corrected to a lone defect. HSE06, r²SCAN+rVV10 and rev-vdW-DF2 are relaxed on their own lattices. The screened hybrid, whose exact exchange follows the sheet's screening, is a single point on HSE06's structure. X_Y is X on a site of Y, v a vacancy, ad an adatom and i an interstitial. The levels missed their lab check, by about 15% of the gap against 12 that were measured on substrates, and ordered those no better than chance. HSE06's type of doping was right in 24 of 26 cases. No formation energy was checked against a measurement."], "members": [{"member": "Ga_Se–v_Se in GaSe", "HSE06": 5.71, "r²SCAN+rVV10": 5.6, "rev-vdW-DF2": 4.81}, {"member": "Ga_S–v_S in GaS", "HSE06": 6.14, "r²SCAN+rVV10": 6.17, "rev-vdW-DF2": 5.46}], "agreement": {"margin": 0.1, "all methods": {"on_each_member's_sign": {"agree": 2, "disagree": 0}, "on_each_pair's_order": {"agree": 1, "disagree": 0}}, "r²SCAN+rVV10 against HSE06": {"on_each_member's_sign": {"agree": 2, "disagree": 0}, "on_each_pair's_order": {"agree": 1, "disagree": 0}, "mean_difference": -0.04, "mean_absolute_difference_as_percent_of_the_mean_size": 1.2, "mean_absolute_difference_in_changes_between_members_as_percent_of_their_mean_size": 32.6}, "rev-vdW-DF2 against HSE06": {"on_each_member's_sign": {"agree": 2, "disagree": 0}, "on_each_pair's_order": {"agree": 1, "disagree": 0}, "mean_difference": -0.79, "mean_absolute_difference_as_percent_of_the_mean_size": 13.3, "mean_absolute_difference_in_changes_between_members_as_percent_of_their_mean_size": 51.2}}}, {"quantity": "the (+1/0) level, in eV above the middle of each method's own gap", "methods_and_checks": ["Plane-wave DFT, of single defects or pairs in free-standing monolayers, in cells of 72 to 252 sites at Γ, with no spin–orbit coupling. Each charge's lowest shape and spin was searched for, and charged cells are corrected to a lone defect. HSE06, r²SCAN+rVV10 and rev-vdW-DF2 are relaxed on their own lattices. The screened hybrid, whose exact exchange follows the sheet's screening, is a single point on HSE06's structure. X_Y is X on a site of Y, v a vacancy, ad an adatom and i an interstitial. The levels missed their lab check, by about 15% of the gap against 12 that were measured on substrates, and ordered those no better than chance. HSE06's type of doping was right in 24 of 26 cases. No formation energy was checked against a measurement."], "members": [{"member": "Ga_Se–v_Se in GaSe", "note": "HSE06's gap is 2.85 eV.", "HSE06": -0.69, "screened hybrid": -0.81, "r²SCAN+rVV10": -0.84, "rev-vdW-DF2": -0.48}, {"member": "Ga_S–v_S in GaS", "note": "HSE06's gap is 3.24 eV.", "HSE06": -0.73, "screened hybrid": -0.84, "r²SCAN+rVV10": -0.83, "rev-vdW-DF2": -0.67}], "agreement": {"margin": 0.1, "all methods": {"on_each_member's_sign": {"agree": 2, "disagree": 0}, "on_each_pair's_order": {"agree": 0, "disagree": 0, "too_close_to_tell": 1}}, "screened hybrid against HSE06": {"on_each_member's_sign": {"agree": 2, "disagree": 0}, "on_each_pair's_order": {"agree": 0, "disagree": 0, "too_close_to_tell": 1}, "mean_difference": -0.115, "mean_absolute_difference_as_percent_of_the_mean_size": 16.2, "mean_absolute_difference_in_changes_between_members_as_percent_of_their_mean_size": null}, "r²SCAN+rVV10 against HSE06": {"on_each_member's_sign": {"agree": 2, "disagree": 0}, "on_each_pair's_order": {"agree": 0, "disagree": 0, "too_close_to_tell": 1}, "mean_difference": -0.125, "mean_absolute_difference_as_percent_of_the_mean_size": 17.6, "mean_absolute_difference_in_changes_between_members_as_percent_of_their_mean_size": null}, "rev-vdW-DF2 against HSE06": {"on_each_member's_sign": {"agree": 2, "disagree": 0}, "on_each_pair's_order": {"agree": 0, "disagree": 0, "too_close_to_tell": 1}, "mean_difference": 0.135, "mean_absolute_difference_as_percent_of_the_mean_size": 19.0, "mean_absolute_difference_in_changes_between_members_as_percent_of_their_mean_size": null}}}, {"quantity": "the (0/-1) level, in eV above the middle of each method's own gap", "methods_and_checks": ["Plane-wave DFT, of single defects or pairs in free-standing monolayers, in cells of 72 to 252 sites at Γ, with no spin–orbit coupling. Each charge's lowest shape and spin was searched for, and charged cells are corrected to a lone defect. HSE06, r²SCAN+rVV10 and rev-vdW-DF2 are relaxed on their own lattices. The screened hybrid, whose exact exchange follows the sheet's screening, is a single point on HSE06's structure. X_Y is X on a site of Y, v a vacancy, ad an adatom and i an interstitial. The levels missed their lab check, by about 15% of the gap against 12 that were measured on substrates, and ordered those no better than chance. HSE06's type of doping was right in 24 of 26 cases. No formation energy was checked against a measurement."], "members": [{"member": "Ga_Se–v_Se in GaSe", "note": "HSE06's gap is 2.85 eV. At the charge -1, r²SCAN+rVV10 has another shape or spin than HSE06, and rev-vdW-DF2 starts from that.", "HSE06": 0.2, "screened hybrid": 0.17, "r²SCAN+rVV10": 0.12, "rev-vdW-DF2": 0.32}, {"member": "Ga_S–v_S in GaS", "note": "HSE06's gap is 3.24 eV.", "HSE06": 0.31, "screened hybrid": 0.29, "r²SCAN+rVV10": 0.26, "rev-vdW-DF2": 0.27}], "agreement": {"margin": 0.1, "all methods": {"on_each_member's_sign": {"agree": 2, "disagree": 0}, "on_each_pair's_order": {"agree": 0, "disagree": 0, "too_close_to_tell": 1}}, "screened hybrid against HSE06": {"on_each_member's_sign": {"agree": 2, "disagree": 0}, "on_each_pair's_order": {"agree": 1, "disagree": 0}, "mean_difference": -0.025, "mean_absolute_difference_as_percent_of_the_mean_size": 9.8, "mean_absolute_difference_in_changes_between_members_as_percent_of_their_mean_size": 9.1}, "r²SCAN+rVV10 against HSE06": {"on_each_member's_sign": {"agree": 2, "disagree": 0}, "on_each_pair's_order": {"agree": 1, "disagree": 0}, "mean_difference": -0.065, "mean_absolute_difference_as_percent_of_the_mean_size": 25.5, "mean_absolute_difference_in_changes_between_members_as_percent_of_their_mean_size": 27.3}, "rev-vdW-DF2 against HSE06": {"on_each_member's_sign": {"agree": 2, "disagree": 0}, "on_each_pair's_order": {"agree": 0, "disagree": 0, "too_close_to_tell": 1}, "mean_difference": 0.04, "mean_absolute_difference_as_percent_of_the_mean_size": 31.4, "mean_absolute_difference_in_changes_between_members_as_percent_of_their_mean_size": 145.5}}}]}